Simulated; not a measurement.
{"formula": "DyAs", "space_group": "Fm-3m", "property": "relaxed structure and ground state", "method": {"name": "AM05", "program": "VASP 6.6.1", "in_general": "The crystal is relaxed with density functional theory in VASP, a plane-wave PAW code, using AM05, a GGA functional, with spin. DFT starts from a learned potential's guess (PET-MAD or PET-OMat) where that lies near the starting structure, and from the starting structure too where the guess goes far. A few collinear magnetic orders are tried wherever a moment survives, and the relaxation keeps the starting symmetry unless such an order lowers it. All this is at 0 K, for perfectly ordered crystals, without zero-point energy, spin–orbit coupling, a Hubbard U or long-range dispersion forces. VASP gives the energies, forces and stresses, and our own optimiser moves the atoms and the cell, with the stress corrected for the finite cutoff.", "caveats": ["Holding 4f in the core can leave false steps in formation energy against La and Lu, which keep it in the valence. We haven't measured them in AM05. A frozen 4f shell overstates the lanthanides' contraction. In our r²SCAN tests against measured cells, insulators' volumes were typically 2% too large with Pr or Nd and 1 to 2% too small with Dy to Tm, against 0.5% too large with Y, La or Lu.", "Our PAW files hold the 4f electrons of Dy in the core, as those of a trivalent ion, so its 4f moments and levels are left out unless a method treats that shell by name."]}, "notes": ["Dy is calculated as trivalent, with its 4f electrons held in the core, so their moment and levels are left out.", "Holding 4f in the core can leave false steps in formation energy against La and Lu, which keep it in the valence. We haven't measured them in AM05. A frozen 4f shell overstates the lanthanides' contraction. In our r²SCAN tests against measured cells, insulators' volumes were typically 2% too large with Pr or Nd and 1 to 2% too small with Dy to Tm, against 0.5% too large with Y, La or Lu."], "values": {"volume_Å3_per_atom": 23.54, "density_g_per_cm3": 8.37, "formation_energy_eV_per_atom": -1.544, "band_gap_eV": 0.0, "magnetic_order_without_4f_moments": "none"}, "structure": {"cell": {"a": 5.732}, "sites": [["Dy", "4a", 0, 0, 0], ["As", "4b", 0.5, 0.5, 0.5]], "relaxed_in": "AM05", "starting_structure": "a measured one from the Crystallography Open Database", "before_relaxation": {"space_group": "Fm-3m", "cell": {"a": 5.78}, "sites": [["Dy", "4a", 0, 0, 0], ["As", "4b", 0.5, 0.5, 0.5]]}}, "measured": ["Measured at an unlisted temperature: a = 5.780 Å (Wyckoff, Crystal Structures, volume 1, 1963; COD 9008623). The relaxed volume is 2.5% smaller."], "notes_on_the_results": {"notes": ["Relaxed DyAs: space group Fm-3m, 2 atoms in the primitive cell, 23.54 Å³ per atom, 8.37 g/cm³", "Neighbours: Dy has 6 As at 2.87 Å [DyAs₆ octahedron]. As has 6 Dy at 2.87 Å.", "Formation energy: −1.544 eV per atom, from hcp Dy (space group P6_3/mmc) and grey As (space group R-3m).", "Magnetism: no moments. No lower state came from starting with parallel spins. Dy's 4f moment is left out, since its 4f electrons are held in the core.", "Band gap (AM05): none, so it is a metal. Its electrons could fill whole bands, but these overlap the next by at least 1.20 eV. The density of states at the Fermi level, averaged over about 0.1 eV, is 0.11 per eV per atom."]}, "run_times": {"this_calculation": ["VASP, AM05 single point, 3 runs (2 atoms, light settings): from 6 s (1,024 k-points) to 17 s (5×5×5 k-mesh, spin-polarised) on 16 vCPUs, summing to 32 s.", "The learned potential PET-OMat, finite-difference Hessian to precondition DFT's relaxation, 2 runs (2 atoms): 11 s each on 4 vCPUs (Intel Xeon).", "VASP, AM05 relaxation, 2 runs (2 atoms, 3 steps): 19 s (1,024 k-points) and 46 s (13×13×13 k-mesh) on 16 vCPUs.", "VASP, AM05 single point with band energies (2 atoms, 1,024 k-points, bands at 96 k-points): 16 s on 16 vCPUs (AMD EPYC).", "Together these used 32 vCPU-minutes."]}}